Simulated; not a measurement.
{"formula": "Sr2BiScO6", "space_group": "P2_1/c", "property": "dielectric response", "method": {"name": "r²SCAN perturbation theory, at 0 K", "program": "dft", "known_error": "In our tests of r²SCAN on salts of Pb or Bi, without spin–orbit coupling, the static permittivity was typically 17% from the measured one and up to 68% (12 crystals), and no electronic permittivity under 10 was compared with a measurement."}, "notes": ["The indices and the reflectance, at normal incidence, hold well below the gap and above the vibrations, and the polarisability is by Clausius and Mossotti's relation. A single permittivity is a mean over directions, and the single index and the reflectance follow from the mean electronic permittivity. The principal indices are listed lowest first, and the birefringence is their spread.", "Tensors have x along a and y in the plane of a and b, and a Born tensor is that of the atom at its site's listed position, with a row for each direction of the field. An element's sites are numbered in the structure's order.", "The listed frequencies are harmonic, at Γ and transverse, with each degenerate set given once. Stability away from Γ wasn't calculated.", "The remaining notes are on the crystal's structure and ground state.", "The gap in r²SCAN is typically 20 to 30% too narrow, by our tests."], "structure": {"cell": {"a": 5.785, "b": 5.827, "c": 10.029, "beta": 125.2}, "sites": [["Sr", "4e", 0.2574, 0.0331, 0.7502], ["Bi", "2a", 0, 0, 0], ["Sc", "2d", 0.5, 0, 0.5], ["O", "4e", 0.1755, 0.0186, 0.2499], ["O", "4e", 0.252, 0.714, 0.0393], ["O", "4e", 0.3254, 0.2139, 0.0393]], "relaxed_in": "r²SCAN", "starting_structure": "a calculated one from the Alexandria database"}, "values": {"static_permittivity": 20.7, "electronic_permittivity": 4.42, "ionic_permittivity": 16.2, "refractive_index": 2.1, "principal_refractive_indices": [2.097, 2.104, 2.105], "birefringence": 0.009, "reflectance_below_the_gap": 0.126, "electronic_polarisability_Å3_per_formula_unit": 17.6, "static_permittivity_tensor": [[19.1, 0, 0.1], [0, 21.2, 0], [0.1, 0, 21.7]], "electronic_permittivity_tensor": [[4.43, 0, 0.01], [0, 4.43, 0], [0.01, 0, 4.4]], "born_charges_e": [{"site": "Sr", "mean": 2.48, "tensor": [[2.53, -0.13, 0.05], [-0.16, 2.46, 0.01], [-0.04, -0.04, 2.44]]}, {"site": "Bi", "mean": 4.93, "tensor": [[4.9, -0.22, 0.38], [0.19, 4.94, 0.05], [-0.28, 0.08, 4.93]]}, {"site": "Sc", "mean": 4.6, "tensor": [[4.59, -0.39, -0.61], [0.35, 4.61, -0.05], [0.52, -0.17, 4.59]]}, {"site": "O1", "mean": -2.41, "tensor": [[-1.93, -0.02, -0.01], [-0.11, -1.76, 0], [-0.08, 0.03, -3.55]]}, {"site": "O2", "mean": -2.4, "tensor": [[-2.7, 0.82, 0.03], [0.89, -2.7, 0.02], [0, 0.06, -1.82]]}, {"site": "O3", "mean": -2.42, "tensor": [[-2.64, -0.86, 0.05], [-0.84, -2.77, 0.09], [0, 0.07, -1.84]]}], "infrared_active_frequencies_cm-1": [87, 93, 108, 121, 128, 134, 134, 146, 149, 212, 217, 220, 228, 228, 235, 267, 272, 275, 278, 282, 313, 319, 322, 325, 359, 373, 442, 537, 539, 542, 549, 550, 557], "permittivity_that_each_adds": [0.21, 0.44, 0.16, 0.67, 0.54, 1.56, 0.26, 0.72, 0.91, 0.22, 0.01, 0.85, 1.49, 1.42, 0.83, 0.78, 0.85, 0.02, 0.82, 0.61, 0.14, 0.58, 0.31, 0.52, 0.01, 0.0, 0.02, 0.0, 0.04, 0.42, 0.01, 0.44, 0.37], "other_optical_frequencies_cm-1": [99, 113, 116, 131, 139, 142, 151, 155, 174, 231, 256, 282, 284, 321, 365, 377, 383, 411, 505, 506, 506, 654, 694, 695], "highest_polar_longitudinal_frequency_cm-1": 677}, "ground_state": {"method": "r²SCAN", "program": "dft", "energy_above_hull_meV_per_atom": 0, "magnetic_order": "none"}, "notes_on_the_results": {"notes": ["Of the 16.2 that the ions add to the mean permittivity, 1.56 comes from the vibration at 134 cm⁻¹ (kinetic energy 56% Sr, 29% Bi and 12% O), 1.49 from that at 228 cm⁻¹ (76% O and 17% Bi) and 1.42 from that at 228 cm⁻¹ (68% O, 19% Sc and 12% Bi). The lowest vibration that adds 0.1 or more is at 87 cm⁻¹ (47% Sr, 38% Bi and 13% O), and adds 0.21. The polar vibrations' mean frequency, weighted by what each adds and taken over inverse squares, is 180 cm⁻¹.", "The lowest optical vibration's kinetic energy is 47% Sr, 38% Bi and 13% O, and the highest one's 100% O.", "The structure's symmetry forbids piezoelectricity."]}, "run_times": {"this_property": ["r²SCAN DFPT Γ-point phonons, permittivity and Born charges with their ground state (20 atoms, 60 k-points, further k-points of its own for the field's response): 54 s on 16 vCPUs (AMD EPYC)."]}}